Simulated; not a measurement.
{"formula": "BaSb2F12", "space_group": "P-1", "property": "phonon spectrum", "method": {"name": "harmonic phonons by finite displacements in r²SCAN+rVV10", "program": "The DFT code for the forces and phonopy 4.13 for the interpolation, with our own scripts for the force constants and sums", "known_error": "In our tests of r²SCAN on insulators without moments, the highest optical frequency at Γ, without any longitudinal shift, was typically 1.3% from the measured one (91 crystals) and the entropy at 298 K 1.2% (62), with nine in ten within about 6 and 4%, but one soft polar mode was 30% too low."}, "notes": ["The force constants are from frozen waves at 8 distinct wavevectors, on a superlattice that is at least 9 Å across.", "The LO–TO splitting is from Born charges and ε∞ found by perturbation theory with r²SCAN.", "The optical frequencies at Γ are without the shift of the longitudinal modes.", "The sums over the modes are given whether or not the crystal survives to each temperature, and leave out anharmonicity and thermal expansion.", "An instability between the calculated wavevectors could be missed, as could a weak one to a uniform strain.", "The Debye temperature is that of a Debye spectrum with the same mean frequency, and can lie far from the usual one, which rests on the sound waves.", "The dispersion's lines are in the reciprocal axes of the conventional cell, and run from Γ up to the wave that doubles the primitive cell. A point with * is interpolated, which is least sure for the lowest branches, and can make a real mode imaginary. At ζ = 0 the longitudinal modes have their shift for that direction. On a superlattice under 10 Å across, a low mode with * can be off by half or more, as one was in our test of HfVGe.", "Wavevectors q are in the reciprocal axes of the conventional cell.", "The values leave out spin–orbit coupling.", "The remaining notes are on the crystal's structure and ground state.", "The gap of a halide in r²SCAN+rVV10 is typically 25 to 35% too narrow, by our tests."], "caution": "Some of these results are doubtful; see the notes after them.", "values": {"has_imaginary_modes": false, "highest_frequency_cm-1": 722, "optical_frequencies_at_gamma_cm-1": [63, 72, 78, 87, 94, 98, 106, 115, 121, 130, 136, 143, 186, 190, 201, 203, 213, 216, 247, 249, 255, 258, 265, 282, 284, 302, 305, 308, 312, 328, 504, 511, 526, 535, 601, 618, 625, 628, 677, 679, 693, 710], "highest_longitudinal_frequency_at_gamma_cm-1": 722, "frequencies_at_zone_boundary_cm-1": {"q = (0, 0, 1/2)": [25, 33, 41, 44, 60, 81, 85, 92, 104, 110, 118, 118, 126, 139, 149, 180, 192, 200, 209, 213, 219, 247, 254, 256, 266, 275, 284, 286, 302, 310, 310, 328, 328, 504, 511, 533, 536, 617, 619, 627, 628, 679, 681, 710, 715], "q = (1/2, 0, 1/2)": [36, 61, 63, 65, 72, 84, 87, 88, 101, 102, 115, 121, 123, 135, 143, 179, 188, 191, 194, 213, 215, 246, 254, 261, 274, 282, 284, 293, 299, 300, 312, 318, 335, 508, 521, 525, 539, 601, 607, 632, 640, 687, 690, 694, 711], "q = (0, 1/2, 1/2)": [46, 59, 63, 66, 72, 80, 87, 99, 107, 108, 114, 115, 124, 128, 130, 181, 189, 197, 202, 210, 214, 248, 250, 262, 272, 278, 284, 292, 300, 302, 309, 321, 334, 502, 512, 532, 540, 607, 607, 640, 649, 677, 684, 693, 711], "q = (0, 1/2, 0)": [50, 60, 62, 69, 77, 79, 88, 96, 101, 104, 111, 115, 123, 124, 144, 181, 187, 194, 207, 209, 213, 247, 253, 263, 266, 281, 286, 290, 297, 305, 312, 321, 330, 501, 511, 533, 540, 607, 607, 640, 652, 678, 684, 694, 707], "q = (1/2, 0, 0)": [52, 53, 66, 67, 74, 79, 86, 88, 94, 110, 115, 120, 121, 133, 150, 186, 187, 190, 192, 203, 218, 249, 253, 259, 274, 277, 288, 290, 298, 301, 315, 319, 333, 508, 520, 525, 540, 599, 607, 633, 639, 685, 687, 696, 714], "q = (1/2, 1/2, 1/2)": [52, 66, 69, 81, 83, 87, 92, 96, 98, 100, 110, 112, 126, 130, 134, 180, 191, 192, 193, 196, 204, 254, 254, 272, 274, 277, 286, 288, 300, 306, 316, 319, 328, 501, 526, 539, 542, 603, 609, 632, 633, 684, 684, 698, 703], "q = (1/2, 1/2, 0)": [52, 67, 69, 81, 86, 89, 92, 94, 98, 101, 113, 115, 124, 125, 134, 182, 188, 192, 194, 196, 205, 253, 258, 272, 275, 280, 284, 287, 299, 306, 316, 318, 329, 501, 526, 539, 542, 605, 606, 632, 633, 684, 684, 697, 703]}, "dispersion_cm-1": {"(ζ, 0, 0)": {"ζ = 0": [0, 0, 0, 63, 76, 78, 87, 98, 102, 106, 121, 127, 130, 138, 143, 186, 190, 201, 203, 213, 217, 248, 252, 255, 265, 276, 282, 285, 305, 306, 312, 328, 328, 511, 516, 525, 535, 601, 618, 628, 637, 679, 687, 710, 711], "ζ = 1/4*": [31, 34, 51, 66, 71, 78, 89, 95, 104, 107, 118, 120, 124, 133, 147, 185, 190, 195, 202, 205, 217, 247, 253, 258, 270, 277, 281, 292, 301, 304, 313, 322, 332, 508, 519, 526, 536, 600, 613, 630, 639, 682, 686, 702, 713], "ζ = 1/2": [52, 53, 66, 67, 74, 79, 86, 88, 94, 110, 115, 120, 121, 133, 150, 186, 187, 190, 192, 203, 218, 249, 253, 259, 274, 277, 288, 290, 298, 301, 315, 319, 333, 508, 520, 525, 540, 599, 607, 633, 639, 685, 687, 696, 714]}, "(0, ζ, 0)": {"ζ = 0": [0, 0, 0, 63, 73, 78, 93, 98, 103, 106, 117, 127, 130, 136, 143, 186, 190, 201, 203, 213, 217, 248, 254, 255, 265, 270, 282, 296, 305, 306, 312, 321, 328, 508, 511, 526, 535, 603, 618, 628, 659, 679, 683, 700, 710], "ζ = 1/4*": [32, 34, 54, 68, 75, 78, 86, 95, 105, 111, 114, 121, 124, 128, 141, 181, 193, 199, 205, 209, 213, 247, 255, 260, 267, 275, 284, 293, 301, 305, 316, 318, 329, 505, 510, 531, 536, 604, 614, 633, 656, 679, 683, 697, 709], "ζ = 1/2": [50, 60, 62, 69, 77, 79, 88, 96, 101, 104, 111, 115, 123, 124, 144, 181, 187, 194, 207, 209, 213, 247, 253, 263, 266, 281, 286, 290, 297, 305, 312, 321, 330, 501, 511, 533, 540, 607, 607, 640, 652, 678, 684, 694, 707]}, "(0, 0, ζ)": {"ζ = 0": [0, 0, 0, 63, 72, 78, 90, 94, 98, 106, 116, 124, 130, 143, 146, 186, 191, 201, 203, 213, 217, 248, 254, 255, 265, 280, 282, 286, 304, 305, 312, 328, 329, 504, 511, 534, 535, 617, 618, 627, 628, 679, 681, 710, 715], "ζ = 1/4*": [16, 20, 28, 52, 68, 80, 89, 93, 102, 107, 116, 121, 131, 139, 148, 183, 190, 201, 208, 211, 218, 247, 254, 256, 265, 277, 284, 286, 302, 308, 311, 328, 329, 504, 511, 533, 536, 617, 619, 627, 628, 679, 681, 710, 715], "ζ = 1/2": [25, 33, 41, 44, 60, 81, 85, 92, 104, 110, 118, 118, 126, 139, 149, 180, 192, 200, 209, 213, 219, 247, 254, 256, 266, 275, 284, 286, 302, 310, 310, 328, 328, 504, 511, 533, 536, 617, 619, 627, 628, 679, 681, 710, 715]}}, "density_of_states": {"bin_width_cm-1": 40, "percent_of_modes": [2, 10, 15, 7, 8, 6, 11, 13, 3, 0, 0, 0, 3, 6, 0, 8, 2, 8, 0]}, "mean_frequency_cm-1": 298, "mean_frequency_by_element_cm-1": {"Ba": 94, "Sb": 245, "F": 323}, "debye_temperature_of_the_mean_frequency_K": 571, "widest_gap_cm-1": 155, "branch_groups": [{"branches": 15, "range_cm-1": [0, 151], "kinetic_energy_percent": {"F": 58, "Sb": 22, "Ba": 19}}, {"branches": 6, "range_cm-1": [179, 219], "kinetic_energy_percent": {"F": 98}}, {"branches": 12, "range_cm-1": [245, 345], "kinetic_energy_percent": {"F": 89, "Sb": 11}}, {"branches": 4, "range_cm-1": [500, 544], "kinetic_energy_percent": {"F": 97}}, {"branches": 2, "range_cm-1": [599, 619], "kinetic_energy_percent": {"F": 95}}, {"branches": 6, "range_cm-1": [625, 722], "kinetic_energy_percent": {"F": 83, "Sb": 17}}], "zero_point_energy_meV_per_atom": 55.3, "vibrational_free_energy_meV_per_atom": {"50 K": 55, "100 K": 52, "200 K": 38, "298 K": 15, "600 K": -91, "1000 K": -290}, "vibrational_entropy_J_per_K_mol_atoms": {"50 K": 3.0, "100 K": 8.5, "200 K": 18.2, "298 K": 25.7, "600 K": 41.2, "1000 K": 53.5}, "isochoric_heat_capacity_J_per_K_mol_atoms": {"50 K": 5.3, "100 K": 10.9, "200 K": 17.2, "298 K": 20.3, "600 K": 23.5, "1000 K": 24.4}, "isochoric_specific_heat_at_298_K_J_per_g_K": 0.5, "mean_on_site_force_constant_N_per_m": {"Ba": 87, "Sb": 807, "F": 163}, "rms_displacement_along_one_axis_at_298_K_Å": {"Ba": 0.111, "Sb": 0.101, "F": 0.136}, "rms_displacement_along_one_axis_at_0_K_Å": {"Ba": 0.04, "Sb": 0.037, "F": 0.067}, "rms_displacement_by_axis_at_298_K_Å": {"Ba": {"a": 0.108, "b": 0.105, "c": 0.119}, "Sb": {"a": 0.103, "b": 0.1, "c": 0.1}, "F": {"a": 0.138, "b": 0.135, "c": 0.137}}}, "structure": {"cell": {"a": 4.916, "b": 4.924, "c": 8.864, "alpha": 101.96, "beta": 91.98, "gamma": 96.94}, "sites": [["Ba", "1a", 0, 0, 0], ["Sb", "2i", 0.4023, 0.3105, 0.7181], ["F", "2i", 0.1253, 0.4637, 0.8501], ["F", "2i", 0.1724, 0.9657, 0.7027], ["F", "2i", 0.2405, 0.4017, 0.547], ["F", "2i", 0.3116, 0.8524, 0.3812], ["F", "2i", 0.3781, 0.336, 0.2176], ["F", "2i", 0.4593, 0.7797, 0.092]], "relaxed_in": "r²SCAN+rVV10", "starting_structure": "a calculated one from the Materials Project"}, "ground_state": {"method": "r²SCAN+rVV10", "program": "dft", "energy_above_hull_meV_per_atom": 0, "magnetic_order": "none"}, "notes_on_the_results": {"notes": ["The zone's boundary is listed only where a wave doubles the cell. The softest mode there has 36% of its kinetic energy on F, 34% on Sb and 31% on Ba, and moves the atoms mostly along a.", "The displacements are rough, since they rest on long waves that slide layers, chains or molecules past one another.", "The remaining notes are on the crystal's structure and ground state.", "The crystal's relaxation began in space group P1 with 15 atoms in the primitive cell, and ended within 0.03 Å of the higher symmetry of space group P-1."]}, "run_times": {"this_property": ["r²SCAN+rVV10 single point, 49 runs (15 atoms, 64 k-points): 17 to 25 s each on 4 vCPUs (AMD EPYC), summing to 17 min.", "r²SCAN+rVV10 single point, 170 runs (30 atoms, 32 k-points): 9 to 30 s each on 16 vCPUs, summing to 38 min.", "r²SCAN DFPT permittivity and Born charges with their ground state (15 atoms, 48 k-points, further k-points of its own for the field's response): 10 s on 16 vCPUs (AMD EPYC).", "phonopy, phonon spectrum and thermal properties from given force constants (15 atoms): 18 s on 4 vCPUs (Intel Xeon).", "phonopy, phonon density of states from given force constants (15 atoms): 9 s on 4 vCPUs (Intel Xeon).", "phonopy, phonon dispersion from given force constants (15 atoms): 2 s on 4 vCPUs (Intel Xeon).", "Together these used 11 vCPU-hours."]}}